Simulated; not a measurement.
{"formula": "Y2CuFeO6", "space_group": "P2_1/c", "property": "Bader charges", "method": {"name": "r²SCAN+U (U = 3 eV on Cu and 2.5 eV on Fe), with Bader's analysis of the density", "program": "our DFT code", "known_error": "In our tests on over 100 crystals, our DFT code's and VASP's mean charges of an element differed by 0.01 e in the median, and by about 0.3 e at most, in perchlorates, where our DFT code's match a calculation with all the electrons."}, "notes": ["Sites are numbered by element in the order of the structure's list, and are given only where an element's atoms differ by 0.05 e or more.", "A Bader charge is not an oxidation state: in a salt it's usually smaller, and in an alloy it also counts how the atoms share the space.", "Our own script averages the atoms' charges, and gives any maximum of the density on a bond between two like atoms of a non-metal or metalloid to those atoms.", "The remaining notes are on the crystal's structure and ground state.", "In our tests on ten oxides and oxychlorides of divalent Cu, the gap in r²SCAN with a U missed measured ones by 0.4 eV on average, and was from 1.0 too narrow to 0.4 too wide.", "r²SCAN+U can choose the wrong magnetic order, or give one to a crystal that really has none.", "Where Cu is beyond divalent, the gap and the moments can be false: r²SCAN with a U gave both to LaCuO₃, whose films are paramagnetic metals (Wang et al., arXiv:2504.07369, 2025)."], "structure": {"cell": {"a": 5.22, "b": 5.797, "c": 8.98, "beta": 125.01}, "sites": [["Y", "4e", 0.2316, 0.0855, 0.752], ["Cu", "2a", 0, 0, 0], ["Fe", "2d", 0.5, 0, 0.5], ["O", "4e", 0.1566, 0.1669, 0.449], ["O", "4e", 0.2543, 0.6887, 0.4441], ["O", "4e", 0.365, 0.037, 0.2531]], "relaxed_in": "r²SCAN+U (U = 3 eV on Cu and 2.5 eV on Fe)", "starting_structure": "a calculated one from the Alexandria database"}, "values": {"mean_charges_e": {"Y": 2.25, "Cu": 1.21, "Fe": 1.92, "O": -1.27}, "charges_of_unlike_sites_e": {"O1": -1.24, "O2": -1.32, "O3": -1.26}, "mean_basin_volumes_Å3": {"Y": 11.9, "Cu": 8.5, "Fe": 6.8, "O": 12.0}}, "ground_state": {"method": "r²SCAN+U", "program": "our DFT code", "energy_above_hull_meV_per_atom": 33, "magnetic_order": "ferrimagnetic"}, "run_times": {"this_property": ["Our DFT code, r²SCAN+U single point with Bader charges (20 atoms, 200 k-points, spin-polarised): 43 s on 16 vCPUs (AMD EPYC)."]}}